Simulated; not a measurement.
{"formula": "AgZnF4", "space_group": "P2_1/c", "property": "magnetic ground state among collinear orders", "method": {"name": "r²SCAN", "program": "dft", "known_error": "On insulators without a U in our tests, it told rightly whether a magnet has a net moment or is an antiferromagnet in 124 of 135, missed measured ordered moments by 0.4 μB on average, and gave an order to 9 of 22 that really have none. Its competing phases and elements may have used one too. Put on one zero, their energies agreed within 0.13 meV per atom in nine of ten, but about one magnetic run in fifty ended in another state."}, "notes": ["The moments are spins alone, and a site's is that within a sphere whose radius is about 0.4 of its atom's shortest bond.", "A label such as F1 counts that element's sites, in the structure's order."], "caution": "Some of these results are doubtful; see the notes after them.", "structure": {"cell": {"a": 5.667, "b": 4.917, "c": 5.791, "beta": 106.8}, "sites": [["Ag", "2a", 0, 0, 0], ["Zn", "2d", 0.5, 0, 0.5], ["F", "4e", 0.1707, 0.1686, 0.4062], ["F", "4e", 0.3639, 0.6986, 0.6757]], "relaxed_in": "r²SCAN", "starting_structure": "a calculated one, made by putting other elements into a structure from the Materials Project or the Crystallography Open Database and relaxing it with the learned potential PET-OMat"}, "values": {"magnetic_order": "antiferromagnetic", "kind_of_order_is_decided_in_this_method": true, "net_moment_μB_per_formula_unit": 0.0, "site_moments_μB": {"Ag": [0.55, -0.55], "F1": [0.1, -0.1], "F2": [0.07, -0.07]}, "list_of_orders": [{"order": "the ground state's order (spins opposed in half of the Ag–Ag pairs at 3.80 Å, none at 4.92 Å, all at 5.67 Å and all at 5.79 Å)", "energy_meV_per_magnetic_atom": -4.6}, {"order": "spins opposed in all of the Ag–Ag pairs at 3.80 Å, none at 4.92 Å, all at 5.67 Å and none at 5.79 Å", "energy_meV_per_magnetic_atom": -4.4}, {"order": "spins opposed in half of the Ag–Ag pairs at 3.80 Å, all at 4.92 Å, all at 5.67 Å and none at 5.79 Å", "energy_meV_per_magnetic_atom": -4.0}, {"order": "spins opposed in none of the Ag–Ag pairs at 3.80 Å, none at 4.92 Å, all at 5.67 Å and none at 5.79 Å", "energy_meV_per_magnetic_atom": -3.5}, {"order": "parallel spins", "energy_meV_per_magnetic_atom": 0}]}, "ground_state": {"method": "r²SCAN", "program": "dft", "energy_above_hull_meV_per_atom": 29}, "notes_on_the_results": {"notes": ["By their coarse meshes of k-points, the list's energies can be several meV off.", "Started from a learned potential's guess instead, DFT relaxes the crystal into another form, with space group P2_1/c and 12.16 Å³ per atom, which is 3 meV per atom lower. That form is antiferromagnetic, with moments of up to 0.52 μB within atomic spheres.", "Spins are opposed in half of the Ag–Ag pairs at 3.80 Å and in none at 4.92 Å. The spins form (1 0 −1) layers 2.3 Å apart, two up and two down.", "This is the lowest state found from 11 collinear starts. The list's distances and energies, per Ag, are from rougher runs with fewer k-points, on the structure relaxed from parallel spins. With the full k-points, and relaxed only where that promised a gain, this state lies 4.6 meV per Ag below parallel spins. Relaxing this order promised next to no gain, so its structure is the one to which the parallel start relaxed. The list leaves out further states, from −3.3 up.", "Without a U, the gap in r²SCAN of a compound with moments on an open d shell can be several times too narrow."]}}